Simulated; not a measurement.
{"formula": "Ba3HfP3", "space_group": "P2_1/c", "property": "relaxed structure and formation energy", "method": {"name": "r²SCAN+rVV10", "program": "dft"}, "notes": ["The values with spin–orbit coupling rest on a further run, with no atom moved. All the others leave it out.", "The hull is built from a list of measured and predicted phases of these elements, in the same method. Most of those were relaxed by a learned potential and then loosely by DFT, which in a few left the potential's cell as it was.", "In our tests the cohesive energies of 22 transition metals missed by 0.4 eV per atom on average, and a compound carries its elements' errors in proportion.", "The states at the Fermi level are averaged over about 0.1 eV.", "A label such as Ba1 counts that element's sites, in the structure's order.", "The formation energy is relative to bcc Ba, hcp Hf and black P (measured enthalpies usually start from red P or else from white P, which lies higher).", "Our list of phases has no other structure of this formula, so none was compared."], "values": {"formation_energy_eV_per_atom": -1.284, "energy_above_hull_meV_per_atom": 31, "cohesive_energy_eV_per_atom": 4.71, "band_gap_eV": 0.0, "states_at_fermi_level_per_eV_per_atom": 0.26, "unenhanced_sommerfeld_coefficient_mJ_per_K2_per_mol_of_atoms": 0.61, "density_g_per_cm3": 5.03, "volume_Å3_per_atom": 32.2, "magnetic_order": "none", "formation_energy_with_spin_orbit_eV_per_atom": -1.284, "band_gap_with_spin_orbit_eV": 0.0, "states_at_fermi_level_with_spin_orbit_per_eV_per_atom": 0.26, "dimensions_of_bonding": 3, "is_polar": false, "nearest_neighbours_Å": {"Hf–P": 2.48, "Ba–P": 3.12}, "neighbours": {"Ba1": "5 P at 3.12 to 3.50 Å [distorted BaP₅ square pyramid; 1 more P at 4.04 Å]", "Ba2": "5 P at 3.12 to 3.50 Å [distorted BaP₅ square pyramid]", "Ba3": "6 P (5 at 3.18 to 3.46 and 1 at 3.90 Å) and 1 Ba at 3.88 Å [BaP₆ octahedron, uneven bonds, angles 68 to 101°]", "Hf": "4 P at 2.48 to 2.56 Å [HfP₄, with angles of 93 to 120°]", "P1": "2 Hf at 2.53 and 2.56 Å (87° apart) and 4 Ba at 3.12 to 3.50 Å", "P2": "1 Hf at 2.50 Å and 6 Ba at 3.21 to 3.50 Å", "P3": "1 Hf at 2.48 Å and 6 Ba (5 at 3.12 to 3.46 and 1 at 3.90 Å)"}, "shortest_distances_of_other_pairs_Å": {"Hf–Hf": 3.49, "Ba–Hf": 3.63}, "lowest_mixture_of_other_formulas": [{"formula": "Ba3P2", "space_group": "I-42d", "share_of_atoms": 0.714, "formation_energy_eV_per_atom": -1.259, "structure_is_from": "the Materials Project"}, {"formula": "HfP", "space_group": "P6_3/mmc", "share_of_atoms": 0.286, "formation_energy_eV_per_atom": -1.456, "structure_is_from": "the Materials Project"}], "energy_above_that_mixture_meV_per_atom": 31}, "structure": {"cell": {"a": 9.169, "b": 7.85, "c": 12.553, "beta": 93.69}, "sites": [["Ba", "4e", 0.0589, 0.1506, 0.1423], ["Ba", "4e", 0.3368, 0.7113, 0.7961], ["Ba", "4e", 0.393, 0.2286, 0.9287], ["Hf", "4e", 0.1588, 0.5891, 0.0611], ["P", "4e", 0.1034, 0.0538, 0.3828], ["P", "4e", 0.2569, 0.6207, 0.5254], ["P", "4e", 0.3439, 0.0764, 0.6707]], "relaxed_in": "r²SCAN+rVV10", "before_relaxation": {"source": "a calculated one from the Alexandria database", "space_group": "P2_1/c", "cell": {"a": 9.223, "b": 7.943, "c": 12.681, "beta": 93.79}, "sites": [["Ba", "4e", 0.0601, 0.1504, 0.1434], ["Ba", "4e", 0.3383, 0.7128, 0.7973], ["Ba", "4e", 0.39, 0.227, 0.9302], ["Hf", "4e", 0.1589, 0.5894, 0.0615], ["P", "4e", 0.1033, 0.0502, 0.3832], ["P", "4e", 0.257, 0.6218, 0.5266], ["P", "4e", 0.3422, 0.0763, 0.6715]]}}, "notes_on_the_results": {"notes": ["DFT reaches this structure both by itself and after a learned potential has taken the relaxation's first steps. No distortion of lower symmetry was looked for, except any that an order of spins or orbitals brings, so the crystal may be unstable against one.", "Through its 5 P, Ba1 shares edges with 5 Ba and 2 Hf, and corners with 11 Ba (Ba–P–Ba 96 to 154°) and 3 Hf. Through its 5 P, Ba2 shares a face with 1 Ba, edges with 5 Ba and 2 Hf, and corners with 10 Ba (Ba–P–Ba 106 to 146°) and 2 Hf. Through its 6 P, Ba3 shares a face with 1 Ba, edges with 7 Ba and 2 Hf, and corners with 11 Ba (Ba–P–Ba 99 to 154°) and 3 Hf. Through its 4 P, Hf shares edges with 6 Ba and 1 Hf, and corners with 8 Ba.", "No lower state came from starting with parallel or opposed spins. The relaxation ended with a net 0.28 μB in its cell of 28 atoms, which counts as only a trace, so the final run had no spin.", "Its Fermi level lies about 0.4 eV above a gap of about 1.3 eV, with 4 electrons between them for every 28 atoms."], "on_the_method": {"known_error": "On compounds with a large volume per atom in our tests, it missed measured formation enthalpies by 0.06 eV per atom and volumes by 1.7% on average. Its competing phases and elements may have used any of our builds. Put on one zero, their energies agreed within 0.13 meV per atom in nine of ten, but about one magnetic run in fifty ended in another state."}}, "run_times": {"relaxation_and_ground_state": ["The learned potential PET-MAD, first guess at the structure, which DFT may not use (28 atoms): 12 s on 4 vCPUs (AMD EPYC).", "r²SCAN+rVV10 single point, 12 runs: from 20 s (28 atoms, 36 k-points, light settings) to 3.2 min (28 atoms, 36 k-points, spin-polarised, light settings) on 16 vCPUs (Intel Xeon), summing to 12 min.", "r²SCAN+rVV10 relaxation, 3 runs (28 atoms): from 24 s (18 k-points, 4 steps) to 3.8 min (48 k-points, spin-polarised, 7 steps) on 16 vCPUs (Intel Xeon), summing to 6.8 min.", "r²SCAN+rVV10 single point with band energies (28 atoms, 60 k-points, bands at 96 k-points): 70 s on 16 vCPUs (Intel Xeon).", "r²SCAN+rVV10 single point with density of states (28 atoms, 24 k-points, 192-point k-mesh for the density of states): 46 s on 16 vCPUs (Intel Xeon).", "r²SCAN+rVV10+SOC single point with density of states (28 atoms, 24 k-points, 192-point k-mesh for the density of states): 3.3 min on 16 vCPUs (Intel Xeon).", "Together these used 6.3 vCPU-hours."]}}